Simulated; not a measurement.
{"step": "Si2* → 2 Si*", "face": "Al₃Sc(111)", "about": "Part of a survey of atoms and small clusters of C, B, Si and P, some with N or O, which a precursor or co-reactant might leave in the thermal atomic layer deposition of Al3Sc on itself. The slab was cut from the crystal at rev-vdW-DF2's lattice (a = 4.094 Å), and is 7.3 Å thick, with its lowest 50% of atoms held and Al and Sc outermost. In rev-vdW-DF2 it had the lowest surface energy of 9 endings of 5 low-index faces that aren't polar, each in its smallest cell, at chemical potentials midway between those of the film's equilibria with its two neighbouring solids. In rev-vdW-DF2's tests of this slab with Cl, CO and an adatom, a finer k-mesh than the energies' moved an energy of adsorption by up to 0.03 eV (2.3%), a wider cell (where the site was the same) by 0.04 eV (2.8%), and more held layers by 0.11 eV (7.6%), where the percentages are of those energies' mean size.", "method": "Plane-wave PAW DFT in our DFT code. rev-vdW-DF2 made the structures and vibrations, from starts that learned potentials proposed, and r²SCAN+rVV10, optB88-vdW and RPBE are single points on those structures. optB88-vdW is close kin to rev-vdW-DF2, so their agreement shows little, and RPBE has no dispersion, so it binds large fragments too weakly. A star marks what is adsorbed. Each fragment is alone in its cell on a clean face, where a film that grows is crowded and rough. Energies are electronic, with no zero-point energy unless they say so. The slab is Al48Sc16, with its lowest 32 atoms held, in a cell of 1.16 nm² by 22.5 Å, with a dipole correction. Its k-mesh is 2×2 shifted for structures and 3×3 shifted for energies, which are extrapolated from a Gaussian smearing of 0.2 eV. Each energy had a search for lower electronic states. rev-vdW-DF2's also tested for a magnet, and the other methods have spin only where it found one. Wavenumbers are with the slab held still, so by the reduced mass the stretch of a bond to one of its atoms is too low, by up to about half where that atom is much the lighter. Reactants and products are each at their lowest found, and apart, from runs that aren't among those timed here. Atoms count as bonded within 1.22 times the sum of their covalent radii plus 0.1 Å, and hollows of different stacking aren't told apart.", "search": "The learned potential PET-MAD began 18 scans and 40 guesses with the bonds half made, and refined the lowest, which it also tried at 24 other places. Another learned potential climbed from 32 copies of the lowest tops. DFT tried 1 of the lowest paths, and a lower one may exist. Moves between sites and conformers are taken to be faster than the step. One calculator jumped between all these structures, which is the likely cause of any warning on its trajectory's energy.", "known_errors": ["Against 15 barriers of small molecules on Ru, Rh, Ir and NiAl, derived from measurements (three are those of functionals that match molecular beams, one of them RPBE), the mean absolute error was 0.41 eV (46% of the mean size) in rev-vdW-DF2, 0.50 (55%) in r²SCAN+rVV10, 0.35 (39%) in optB88-vdW and 0.16 (18%) in RPBE. On average rev-vdW-DF2 put the 7 from the gas 0.56 eV (77%) too low, the 5 splittings on the surface 0.29 eV (31%) too low and the 3 recombinations 0.28 eV (22%) too high. In rev-vdW-DF2, 29 differences between them of over 0.2 eV (0.87 on average) were 58% off, and 86% had the right sign. So rev-vdW-DF2 missed our pass mark (0.2 eV and 25%, with differences under 50% off and 85% right in sign). RPBE met it. Trends between faces are barely tested. No measured case had a halogen, a precursor or a large ligand, or was on Mo or a silicide.", "No measured case had B, Si, P, a bare cluster or a C–C scission, and the error in an energy of formation grows with each atom.", "A random 162 steps were searched again on PET-MAD alone, about three times as hard and from another seed. In rev-vdW-DF2 its top was over 0.1 eV lower (about 14% of a typical barrier) in 24, and that much higher in 11. Only 10 of the lower ones were converged saddles that lead to the products, and those were at most 0.5 eV lower.", "As a test of the program alone, VASP made r²SCAN+rVV10 single points on the same structures for 1099 steps of smaller fragments without spin. Its barriers differed from our DFT code's by a mean 0.004 eV (0.6% of their mean size), and by at most 0.03."], "outcome": "The top is a saddle that was converged on DFT's forces, with a negative curvature along its mode. DFT relaxations from its two sides gave the structures before and after it. Those could stop at 0.05 eV/Å, so either may be a shelf and no true minimum.", "top_above_the_reactants_eV": {"rev-vdW-DF2": 0.15, "r²SCAN+rVV10": 0.0, "optB88-vdW": 0.15, "RPBE": 0.05, "range": "0.15 eV, of values near zero (0.15 eV without RPBE)"}, "reaction_energy_eV": {"rev-vdW-DF2": -0.61, "r²SCAN+rVV10": -1.01, "optB88-vdW": -0.65, "RPBE": -0.68, "range": "0.40 eV, 54% of their mean size (0.40 eV without RPBE)", "signs": "agree"}, "rates": {"about": "By transition-state theory, at kT/h over the highest in free energy of the top and the two sides, with no tunnelling, diffusion or count of equivalent paths. Where two fragments meet, a constant is per site, and is to be multiplied by both coverages. The adsorbate's atoms vibrate harmonically on a rigid slab, with imaginary modes and those under 50 cm⁻¹ raised to that, which understates the entropy of what is loosely bound.", "°C": [200, 300, 400], "forward": {"rev-vdW-DF2_zero_point_change_to_the_top_eV": -0.02, "rev-vdW-DF2_prefactor_over_the_top_at_300_°C_per_s": "5.2e+12", "log10_rate_constant_per_s": {"rev-vdW-DF2": [11.3, 11.6, 11.8], "r²SCAN+rVV10": [12.9, 12.9, 12.9], "optB88-vdW": [11.3, 11.5, 11.7], "RPBE": [12.3, 12.4, 12.5], "range": [1.6, 1.4, 1.2], "range_without_RPBE": [1.6, 1.4, 1.2]}}, "backward": {"rev-vdW-DF2_zero_point_change_to_the_top_eV": -0.02, "rev-vdW-DF2_prefactor_over_the_top_at_300_°C_per_s": "7.5e+12", "log10_rate_constant_per_s": {"rev-vdW-DF2": [5.0, 6.4, 7.4], "r²SCAN+rVV10": [2.4, 4.2, 5.5], "optB88-vdW": [4.5, 6.0, 7.0], "RPBE": [5.2, 6.6, 7.5], "range": [2.8, 2.4, 2.0], "range_without_RPBE": [2.6, 2.2, 1.9]}}}, "in_rev-vdW-DF2": {"apart": {"Si2*": "Si to 2 Al and 1 Sc (×2)", "Si*": "Si to 3 Al"}, "along_the_path": {"before": {"eV_against_the_top_on_the_structures_mesh": -0.04, "parting_Si1–Si2_Å": 2.56, "bonded": "Si to 3 Al (×2)"}, "top": {"eV_against_the_top_on_the_structures_mesh": 0.0, "parting_Si1–Si2_Å": 3.07, "bonded": "Si to 3 Al (×2)"}, "after": {"eV_against_the_top_on_the_structures_mesh": -0.09, "parting_Si1–Si2_Å": 4.08, "bonded": "Si to 3 Al and 1 Sc; Si to 3 Al"}}, "at_the_top": {"bonds_to_the_slab_Å": {"Si1–Al(s)": [2.52, 2.54, 2.55], "Si2–Al(s)": [2.49, 2.5, 2.5]}, "bader_charge_e": -2.48, "bader_charges_e": {"Si1": -1.14, "Si2": -1.34}, "work_function_eV": {"clean": 4.43, "with_it": 4.5}, "largest_move_of_a_slab_atom_Å": 0.52, "wavenumbers_cm-1": "111 164 195 212 229 273", "structure_Å": "Si1 0.00 0.00 1.71; Si2 -2.64 -1.52 1.31; Al(s) 0.09 1.85 -0.03; Al(s) 1.65 -0.84 -0.05; Al(s) -1.12 -0.64 -0.45; Al(s) -2.85 -3.57 -0.10; Al(s) -4.53 -0.68 -0.11"}}, "doubts": ["Some of these results are doubtful; see the notes after them."], "notes_on_the_results": {"doubts": ["On a rigid slab the saddle has no imaginary mode, so its lowest one is left out of the rates."]}, "run_times": ["a search for a fragment's poses with the learned potential PET-MAD (66 atoms): 102 s on 16 vCPUs (AMD EPYC).", "a search for a step's saddles with the learned potential PET-MAD (66 atoms): 574 s on 16 vCPUs (AMD EPYC).", "rev-vdW-DF2 search for a saddle and its ends in our DFT code, with the learned potential PET-MAD choosing the steps (66 atoms): 344 s on 16 vCPUs (Intel Xeon).", "rev-vdW-DF2 relaxation of a slab in our DFT code (64 atoms): 17 s on 16 vCPUs (AMD EPYC).", "rev-vdW-DF2 single point on a slab in our DFT code, with a search for lower electronic states, 3 runs (64 to 66 atoms): 12 to 119 s each on 16 vCPUs (AMD EPYC).", "r²SCAN+rVV10 single point on a slab in our DFT code, with a search for lower electronic states, 2 runs (64 to 66 atoms): 69 to 70 s each on 16 vCPUs (AMD EPYC).", "optB88-vdW single point on a slab in our DFT code, with a search for lower electronic states, 2 runs (64 to 66 atoms): 27 to 29 s each on 16 vCPUs (AMD EPYC).", "RPBE single point on a slab in our DFT code, with a search for lower electronic states, 2 runs (64 to 66 atoms): 14 to 25 s each on 16 vCPUs (AMD EPYC).", "searches for saddles and their ends with a learned potential, and not DFT (66 atoms): 14 s on one shared H100.", "rev-vdW-DF2 force constants of an adsorbate by finite differences in our DFT code (66 atoms): 85 s on 16 vCPUs (AMD EPYC)."]}